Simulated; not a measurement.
{"formula": "Zr2InC", "space_group": "P6_3/mmc", "property": "the elastic constants, and the bulk, shear and Young's moduli", "method": {"name": "small strains, starting from the crystal as relaxed in rVV10", "program": "VASP 6.6.1", "run_in": "rVV10", "as_run": ["VASP strained the relaxed crystal, in rVV10."], "in_general": "The cell is strained slightly along each independent direction, its atoms are relaxed, and the elastic constants are read from the stresses, in the ground state's own method and magnetic order. The moduli are Hill's means for a dense polycrystal at 0 K. They say how a perfect crystal gives at first, and nothing of when it yields or breaks. Our DFT code, VASP or ABINIT gives the forces and stresses, and our own scripts fit the constants to them. Outside our DFT code they also relax the atoms, and they correct VASP's stress for its cutoff."}, "notes": ["VASP strained the relaxed crystal, in rVV10."], "values": {"bulk_modulus_in_GPa": 117, "shear_modulus_in_GPa": 81, "Young's_modulus_in_GPa": 198}, "structure": {"cell": {"a": 3.386, "c": 15.153}, "sites": [["Zr", "4f", "1/3", "2/3", 0.5822], ["In", "2c", "1/3", "2/3", 0.25], ["C", "2a", 0, 0, 0]], "relaxed_in": "rVV10", "starting_structure": "a calculated one from the Materials Project"}, "notes_on_the_results": {"notes": ["Elastic constants in GPa (atoms relaxed under strains of about 2%, x along a and y in the plane of a and b): C₁₁ = 243, C₁₂ = 61.7, C₁₃ = 58.6, C₃₃ = 214, C₄₄ = 71.5.", "A polycrystal, by Hill's mean: bulk modulus 117 GPa, shear modulus 81.1 GPa, Young's modulus 198 GPa, Poisson's ratio 0.22."]}, "run_times": {"this_calculation": ["The learned potential PET-OMat, finite-difference Hessian to precondition DFT's relaxation, 4 runs (8 atoms): 10 to 13 s each on 4 vCPUs (AMD EPYC), summing to 44 s.", "VASP, rVV10 relaxation in a fixed cell for the elastic constants, 4 runs (8 atoms, 2,000 k-points): from 8.5 min (3 steps) to 49 min (4 steps) on 16 vCPUs, summing to 1.7 h.", "Together these used 27 vCPU-hours."]}}